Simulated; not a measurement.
{"formula": "Zr2Ni2Bi", "space_group": "P4/mbm", "property": "electric field gradients and quadrupole couplings", "method": {"name": "r²SCAN", "program": "our DFT code", "known_error": "In our tests on 74 crystals, 83 quadrupole couplings of various elements lay typically 10% from the measured ones, and within 25% four times in five, though small ones can be far off."}, "notes": ["The gradients are for atoms at rest. Vzz is the tensor's principal value of largest size. A coupling is the size of eQVzz/h, for the isotope's tabulated quadrupole moment Q (Stone, IAEA, INDC(NDS)-0833, 2021, and for Bi arXiv:2503.19488). The gradients are calculated with harder PAW data than usual, which can change the gradients at elements other than Bi by about a tenth.", "Spin–orbit coupling is left out, which can move the gradients at and beside Bi. In our tests it moved some heavy elements' by next to nothing, and Bi's in Bi₂Se₃ by over half.", "The gradient at Ni is less sure than the known error says. In our repeats of gradients over 0.3 × 10²¹ V/m² that passed our other checks, our DFT code's and VASP's sizes differed by over a quarter at 17 of 48 sites of Ni and 12 of 44 of Ir, against 4% of all others."], "caution": "Some of these results are doubtful; see the notes after them.", "values": {"sites": {"Zr": {"Vzz_1e21_V_per_m2": -9.73, "asymmetry": 0.68, "isotope": "91Zr", "quadrupole_coupling_size_MHz": 41.4, "highest_NQR_line_MHz": 11.5}, "Ni": {"Vzz_1e21_V_per_m2": 3.05, "asymmetry": 0.6, "isotope": "61Ni", "quadrupole_coupling_size_MHz": 11.9, "highest_NQR_line_MHz": 6.32}, "Bi": {"Vzz_1e21_V_per_m2": -16.0, "asymmetry": 0.0, "Vzz_axis": "along c", "isotope": "209Bi", "quadrupole_coupling_size_MHz": 164, "highest_NQR_line_MHz": 27.3}}}, "structure": {"cell": {"a": 6.967, "c": 3.681}, "sites": [["Zr", "4g", 0.1642, 0.6642, 0], ["Ni", "4h", 0.3772, 0.8772, 0.5], ["Bi", "2b", 0, 0, 0.5]], "relaxed_in": "r²SCAN", "starting_structure": "a calculated one from the Alexandria database"}, "ground_state": {"method": "r²SCAN", "program": "our DFT code", "energy_above_hull_meV_per_atom": 53, "magnetic_order": "none"}, "notes_on_the_results": {"notes": ["By Löwdin's projections, Bi's p orbital along the axis of Vzz holds 1.25 electrons, and the two across it 1.23 each on average. These counts move charge from anions to cations, so they compare only between sites with like neighbours, and to about 0.03 electron. In our tests an imbalance of under 0.2 electron followed the gradient poorly.", "At Zr and Ni, a coarser mesh of k-points may change the gradient by up to a quarter, or by 0.04 × 10²¹ V/m² where it is small."]}, "run_times": {"this_property": ["Our DFT code, r²SCAN single point with electric field gradients, 2 runs (10 atoms, 800 eV cutoff): 28 s (2,200 k-points) and 33 s (1,078 k-points) on 16 vCPUs (AMD EPYC).", "Our DFT code, r²SCAN single point (10 atoms, 450 k-points): 32 s on 4 vCPUs (AMD EPYC).", "Together these used 18 vCPU-minutes."]}}